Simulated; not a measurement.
{"formula": "Ca3Y2Si3O12", "space_group": "Ia-3d", "property": "band gap", "method": {"name": "HSE06, without phonons or spin–orbit coupling, but for the values that name the coupling", "program": "dft", "known_error": "In our tests on crystals other than halides to which it gave 4 to 6 eV, HSE06 missed 14 measured band gaps by 0.4 eV on average, nearly always too narrow, and 28 edges of absorption by as much, either way."}, "values": {"band_gap_eV": 5.67, "gap_type": "direct", "valence_top_at": "Γ", "conduction_bottom_at": "Γ", "least_direct_gap_eV": 5.67, "band_gap_with_spin_orbit_eV": 5.67}, "structure": {"cell": {"a": 12.546}, "sites": [["Ca", "24c", 0.125, 0, 0.25], ["Y", "16a", 0, 0, 0], ["Si", "24d", 0.375, 0, 0.25], ["O", "96h", 0.0415, 0.0543, 0.6642]], "relaxed_in": "r²SCAN", "starting_structure": "a calculated one from the Materials Project"}, "ground_state": {"method": "r²SCAN", "program": "dft", "energy_above_hull_meV_per_atom": 19, "band_gap_eV": 4.49, "magnetic_order": "none"}, "notes_on_the_results": {"notes": ["Spin–orbit coupling doesn't change the gap in r²SCAN on this structure, and so is taken not to change HSE06's."]}, "run_times": {"this_property": ["HSE06 single point with band energies (80 atoms, 2×2×2 k-mesh, bands at 1 k-point): 33 s on 32 vCPUs (AMD EPYC).", "r²SCAN+SOC single point with band energies (80 atoms, 3×3×3 k-mesh, with a search for the band edges over many further k-points): 48 s on 16 vCPUs (AMD EPYC).", "Together these used 30 vCPU-minutes.", "Of these, the runs added for a study of the band edges with spin–orbit coupling (methods run: r²SCAN+SOC) used 13 vCPU-minutes.", "A calculation may also rest on runs that weren't added for it."]}}